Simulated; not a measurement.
{"formula": "WS2", "space_group": "P-6m2", "property": "Pockels effect", "method": {"name": "r²SCAN perturbation theory for χ⁽²⁾, the Raman tensors and the Born charges, and r²SCAN+rVV10 finite displacements for the vibrations at Γ, in a clamped cell at 0 K and at low optical frequency", "program": "The DFT code, with our own scripts for combining those by Veithen, Gonze and Ghosez's formula", "known_error": "In our tests on three crystals whose gaps in r²SCAN are under 1.5 eV, CdSe's r was 0.9 times the measured one, GaAs's 1.4 times, and CuCl's had the wrong sign."}, "notes": ["r is in Voigt's notation, with x along a and z along c. Symmetry gives the entries that aren't listed, and all change sign in the inverted crystal.", "Each largest value is over all polarisations of the light and directions of the field. The field's sense, which isn't given, is the one that makes r positive, and its parts' signs follow that.", "A field E changes the refractive index n by −n³rE/2.", "The values leave out spin–orbit coupling.", "The remaining notes are on the crystal's structure and ground state.", "The gap in r²SCAN+rVV10 is typically 20 to 30% too narrow, by our tests."], "caution": "The crystal's structure or ground state is in some doubt; see the notes after the results.", "values": {"largest_r_pm_per_V": 0.17, "largest_n3r_pm_per_V": 7.72, "largest_n3r_over_the_permittivity_along_the_field_pm_per_V": 0.62, "of_the_largest_r": {"light_polarised": "along a", "field": "at θ = 90° from z and φ = 90° from x", "electrons_part_pm_per_V": 0.15, "ions_part_pm_per_V": 0.02, "clamped_permittivity_along_the_field": 12.9, "vibrations_that_give_most": [{"frequency_cm-1": 356, "part_pm_per_V": 0.02, "kinetic_energy": "74% on S and 26% on W"}, {"frequency_cm-1": 356, "part_pm_per_V": -0.01, "kinetic_energy": "74% on S and 26% on W"}]}, "of_the_largest_n3r_over_the_permittivity": {"light_polarised": "along a", "field": "at θ = 51° from z and φ = 90° from x", "refractive_index": 3.583, "r_pm_per_V": 0.13, "electrons_part_pm_per_V": 0.12, "ions_part_pm_per_V": 0.01, "clamped_permittivity_along_the_field": 9.62, "vibrations_that_give_most": [{"frequency_cm-1": 356, "part_pm_per_V": 0.02, "kinetic_energy": "74% on S and 26% on W"}, {"frequency_cm-1": 356, "part_pm_per_V": -0.01, "kinetic_energy": "74% on S and 26% on W"}]}, "r_pm_per_V": {"r22": -0.17}, "electrons_parts_pm_per_V": {"r22": -0.15}, "ions_parts_pm_per_V": {"r22": -0.02}, "refractive_indices_for_light_polarised": {"across c": 3.583, "along c": 2.191}}, "measured": ["Measured on WS2 (P63/mmc): refractive index 3.75 (at 1550 nm, in the basal plane, spectroscopic ellipsometry).", "Measured on WS2 (layered, uniaxial, P63/mmc): refractive index 2.44 (at 1550 nm, along c, spectroscopic ellipsometry)."], "structure": {"cell": {"a": 3.169, "c": 19.319}, "sites": [["W", "1a", 0, 0, 0], ["W", "2h", "1/3", "2/3", 0.3233], ["S", "2g", 0, 0, 0.2424], ["S", "2g", 0, 0, 0.4042], ["S", "2h", "1/3", "2/3", 0.0809]], "relaxed_in": "r²SCAN+rVV10", "starting_structure": "a calculated one from the Alexandria database"}, "ground_state": {"method": "r²SCAN+rVV10", "program": "dft", "energy_above_hull_meV_per_atom": 8, "magnetic_order": "none"}, "notes_on_the_results": {"notes": ["The electrons' response keeps r²SCAN's own gap, which is about 1.3 eV on its k-mesh, though a mesh can miss the band edges. The cell is clamped, as above its acoustic resonances, so the part that a piezoelectric strain adds is left out.", "The product n³r is largest for about the same light and field as r.", "The remaining notes are on the crystal's structure and ground state.", "In a separate calculation of its elastic constants at 0 K, a strain lowered the structure's energy, so it came out mechanically unstable. These values are for it undistorted.", "The crystal lies 8 meV per atom above another structure of this formula, a measured one (COD 9012191) in space group P6_3/mmc."]}, "run_times": {"this_property": ["r²SCAN DFPT Raman tensors and χ⁽²⁾ with their ground state (9 atoms, 98 k-points, 288-point k-mesh for the density and further k-points of its own for the field's response): 2.0 min on 16 vCPUs (AMD EPYC).", "r²SCAN+rVV10 finite-difference Γ-point phonons with their ground state (9 atoms, 162 k-points): 37 s on 16 vCPUs (AMD EPYC).", "r²SCAN DFPT permittivity and Born charges with their ground state (9 atoms, 162 k-points, further k-points of its own for the field's response): 20 s on 16 vCPUs (AMD EPYC).", "Together these used 47 vCPU-minutes."]}}